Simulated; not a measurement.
{"formula": "AlBS3", "space_group": "Cmc2_1", "property": "lattice thermal conductivity", "of": {"temperature_K": 300}, "method": {"name": "the phonons' Boltzmann equation with three-phonon, four-phonon and isotope scattering, and wave-like tunnelling between branches, on forces from r²SCAN+rVV10", "program": "The DFT code, phono3py 4.13 and FourPhonon 1.3, with our own scripts for the force constants", "known_error": "In our test of r²SCAN+rVV10 near 300 K on 14 crystals of layers or chains, and none of molecules, it was typically a factor of 1.4 from the measured value, and mostly too high."}, "notes": ["The conductivity is a mean over directions, for the perfect lattice as it is at 0 K, whether or not that survives to this temperature.", "The force constants were fitted to the forces in 142 randomly displaced supercells, with Born charges found by perturbation theory with r²SCAN.", "The strongest bonds set the cubic forces' share, which says little of a loosely held atom.", "The carriers' medians are weighted by the heat that each mode carries, and that of the free path needn't be the product of the other two. These medians follow whichever modes still carry the heat, so more scattering can raise them.", "Branches are counted from the lowest at each wavevector.", "The phonons' mesh has 918 wavevectors, and a listed mode's share of the heat is that of all its equivalent wavevectors together. The modes nearest Γ also stand for the longer waves that the mesh misses, so their shares, and those of the lowest frequencies, depend on the mesh.", "Tunnelling between branches is in the conductivity, and is left out of the shares of the heat and of the medians.", "The grains' walls are taken to scatter every phonon.", "The crystal is taken as perfectly ordered, and any mixing of its elements on one kind of site, as in a solid solution, would usually lower the conductivity, and greatly if their masses differ widely.", "An element's sites are numbered in the order in which the structure lists them.", "Wavevectors q are in the reciprocal axes of the conventional cell. After ≡ comes the shortest equivalent one.", "The remaining notes are on the crystal's structure and ground state.", "The gap in r²SCAN+rVV10 is typically 20 to 30% too narrow, by our tests."], "caution": "Some of these results are doubtful; see the notes after them.", "structure": {"cell": {"a": 3.3, "b": 18.433, "c": 5.489}, "sites": [["Al", "4a", 0, 0.1697, 0], ["B", "4a", 0, 0.3781, 0.0597], ["S", "4a", 0, 0.0739, 0.6961], ["S", "4a", 0, 0.2833, 0.2223], ["S", "4a", 0, 0.388, 0.7194]], "relaxed_in": "r²SCAN+rVV10", "starting_structure": "a calculated one from the Alexandria database"}, "values": {"conductivity_W_per_m_K": 19, "conductivity_by_axis_W_per_m_K": null, "isotopically_pure_conductivity_W_per_m_K": 19, "conductivity_in_100_nm_grains_W_per_m_K": 10, "frequency_below_which_heat_is_carried_in_100_nm_grains_cm-1": {"50%": 119, "90%": 258}, "percent_of_heat_by_the_lowest_three_branches_in_100_nm_grains": 56, "lattice_thermal_diffusivity_mm2_per_s": 9.8, "isochoric_heat_capacity_MJ_per_m3_K": 1.94, "heat_carriers": {"median_free_path_nm": 80, "median_speed_km_per_s": 4.2, "median_lifetime_ps": 16, "percent_of_heat_capacity_that_carries_half_the_heat": 1.3}, "frequency_below_which_heat_is_carried_cm-1": {"50%": 80, "90%": 216}, "percent_of_heat_by_frequency_cm-1": {"0 to 50": 14, "50 to 100": 43, "100 to 150": 20, "150 to 200": 9, "200 to 250": 7, "250 to 300": 3, "over 300": 3}, "percent_of_heat_by_branch": {"1": 21, "2": 22, "3": 29, "4": 7, "5": 4, "6": 2, "7 to 30": 15}, "modes_that_carry_the_most_heat": [{"branch": 3, "at": "q = (0, 1/3, 1/9)", "equivalent_wavevectors": 4, "frequency_cm-1": 62, "speed_km_per_s": 8.7, "lifetime_ps": 58, "percent_of_heat": 4.2}, {"branch": 3, "at": "q = (0, 0, 1/9)", "equivalent_wavevectors": 2, "frequency_cm-1": 62, "speed_km_per_s": 8.9, "lifetime_ps": 61, "percent_of_heat": 2.9}, {"branch": 3, "at": "q = (0, 2/3, 1/9)", "equivalent_wavevectors": 4, "frequency_cm-1": 63, "speed_km_per_s": 8.2, "lifetime_ps": 52, "percent_of_heat": 2.5}, {"branch": 3, "at": "q = (1/17, 1/3, 1/9)", "equivalent_wavevectors": 8, "frequency_cm-1": 75, "speed_km_per_s": 7.7, "lifetime_ps": 24, "percent_of_heat": 2.3}, {"branch": 2, "at": "q = (1/17, 1/3, 1/9)", "equivalent_wavevectors": 8, "frequency_cm-1": 53, "speed_km_per_s": 5.4, "lifetime_ps": 40, "percent_of_heat": 2.0}, {"branch": 3, "at": "q = (1/17, 1/3, 0)", "equivalent_wavevectors": 4, "frequency_cm-1": 53, "speed_km_per_s": 7.9, "lifetime_ps": 34, "percent_of_heat": 1.9}, {"branch": 3, "at": "q = (1/17, 2/3, 1/9)", "equivalent_wavevectors": 8, "frequency_cm-1": 76, "speed_km_per_s": 7.2, "lifetime_ps": 22, "percent_of_heat": 1.6}, {"branch": 3, "at": "q = (0, 1/3, 0)", "equivalent_wavevectors": 2, "frequency_cm-1": 24, "speed_km_per_s": 3.7, "lifetime_ps": 210, "percent_of_heat": 1.5}], "heat_capacity_weighted_anharmonic_linewidth_percent_of_frequency": 0.97, "cubic_forces_at_classical_thermal_displacements_percent_of_harmonic": 14, "four_phonon_percent_of_heat_carrying_phonons_scattering": 3, "tunnelling_percent_of_conductivity": 1}, "ground_state": {"method": "r²SCAN+rVV10", "program": "dft", "energy_above_hull_meV_per_atom": 38, "magnetic_order": "none"}, "notes_on_the_results": {"notes": ["The values by direction aren't settled, since the mesh of phonons is too coarse for them.", "The conductivity would be 3% higher without four-phonon scattering, and 3% lower in the relaxation-time approximation.", "Our own correction for the longest sound waves, which phono3py's mesh samples poorly, gives 10% of the conductivity.", "By the fitted force constants, the lowest optical mode at Γ is 88 cm⁻¹, moving the atoms mostly along a, with 69% of its kinetic energy on S (27% on S3 and 24% on S1) and 24% on Al; and the lowest mode of the waves that double the cell, at the zone-boundary point q = (1, 0, 0) ≡ (0, 1, 0), is 21 cm⁻¹, moving the atoms mostly along c, with 71% of its kinetic energy on S (24% on S2 and 24% on S3) and 21% on Al. Under 40 cm⁻¹ the fit can be off by tens of cm⁻¹, and can hide a weak instability. A mode can be low because its atoms are heavy, so these shares needn't show which atom is held most loosely.", "A separate calculation of its harmonic spectrum, by frozen waves, found no imaginary mode at its own wavevectors."]}, "run_times": {"this_property": ["Drawing of randomly displaced supercells: 2 s on 4 vCPUs (Intel Xeon).", "r²SCAN+rVV10 single point, 112 runs: from 4 s (40 atoms, 12 k-points) to 17 s (50 atoms, 3×3×3 k-mesh) on 16 vCPUs, summing to 14 min.", "r²SCAN+rVV10 single point, 34 runs (30 atoms): from 10 s to 16 s (both of those: 12 k-points) on 4 vCPUs (AMD EPYC), summing to 7.0 min.", "r²SCAN DFPT permittivity and Born charges with their ground state (10 atoms, 135 k-points, further k-points of its own for the field's response): 14 s on 16 vCPUs (AMD EPYC).", "phono3py and FourPhonon, phonon Boltzmann transport with three-phonon scattering and randomly sampled four-phonon processes, after a fit of force constants to given forces (10 atoms, 918 three-phonon q-points): 4.8 min on 16 vCPUs (AMD EPYC).", "Together these used 5.4 vCPU-hours."]}}